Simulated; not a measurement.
{"formula": "Fe2Pd9Te", "space_group": "P4/mmm", "property": "relaxed structure and formation energy", "method": {"name": "r²SCAN", "program": "dft", "known_error": "On magnetic metals in our tests, it missed measured formation enthalpies by 0.08 eV per atom and volumes by 2% on average. Its competing phases and elements may have used any of our builds. Put on one zero, their energies agreed within 0.13 meV per atom in nine of ten, but about one magnetic run in fifty ended in another state."}, "notes": ["A learned potential took the relaxation's first steps, and DFT finished it. No distortion of lower symmetry was looked for, except any that an order of spins or orbitals brings, so the crystal may be unstable against one.", "The values with spin–orbit coupling rest on a further run, with no atom moved and the spins started along c. All the others leave it out.", "The hull is built from a list of measured and predicted phases of these elements, in the same method. Most of those were relaxed by a learned potential and then loosely by DFT, which in a few left the potential's cell as it was.", "In our tests the cohesive energies of 22 transition metals missed by 0.4 eV per atom on average, and a compound carries its elements' errors in proportion.", "The states at the Fermi level are averaged over about 0.1 eV.", "A label such as Pd1 counts that element's sites, in the structure's order.", "Our list of phases has no other structure of this formula, so none was compared.", "r²SCAN can give a metal moments that are too large, or that the real one lacks, and can choose the wrong order."], "caution": "Some of these results are doubtful; see the notes after them.", "structure": {"cell": {"a": 3.921, "c": 11.861}, "sites": [["Fe", "2g", 0, 0, 0.3405], ["Pd", "1c", 0.5, 0.5, 0], ["Pd", "2e", 0, 0.5, 0.5], ["Pd", "2h", 0.5, 0.5, 0.3406], ["Pd", "4i", 0, 0.5, 0.1823], ["Te", "1a", 0, 0, 0]], "relaxed_in": "r²SCAN", "before_relaxation": {"source": "a calculated one from the Alexandria database", "space_group": "P4/mmm", "cell": {"a": 3.956, "c": 11.901}, "sites": [["Fe", "2g", 0, 0, 0.34], ["Pd", "1c", 0.5, 0.5, 0], ["Pd", "2e", 0, 0.5, 0.5], ["Pd", "2h", 0.5, 0.5, 0.3398], ["Pd", "4i", 0, 0.5, 0.1807], ["Te", "1a", 0, 0, 0]]}}, "values": {"formation_energy_eV_per_atom": -0.157, "energy_above_hull_meV_per_atom": 47, "cohesive_energy_eV_per_atom": 4.2, "band_gap_eV": 0.0, "states_at_fermi_level_per_eV_per_atom": 0.7, "unenhanced_sommerfeld_coefficient_mJ_per_K2_per_mol_of_atoms": 1.64, "density_g_per_cm3": 10.9, "volume_Å3_per_atom": 15.2, "magnetic_order": "antiferromagnetic", "kind_of_order_is_decided_in_this_method": false, "net_moment_μB_per_formula_unit": 0.0, "formation_energy_with_spin_orbit_eV_per_atom": -0.153, "band_gap_with_spin_orbit_eV": 0.0, "states_at_fermi_level_with_spin_orbit_per_eV_per_atom": 0.69, "dimensions_of_bonding": 3, "is_polar": false, "nearest_neighbours_Å": {"Fe–Pd": 2.71, "Pd–Pd": 2.71, "Pd–Te": 2.77}, "neighbours": {"Fe": "12 Pd (4 at 2.71, 4 at 2.72 and 4 at 2.77 Å) [cuboctahedron]", "Pd1": "4 Te at 2.77 Å and 8 Pd at 2.92 Å", "Pd2": "8 Pd (4 at 2.72 and 4 at 2.77 Å) and 4 Fe at 2.72 Å [cuboctahedron]", "Pd3": "8 Pd (4 at 2.71 and 4 at 2.72 Å) and 4 Fe at 2.77 Å [cuboctahedron]", "Pd4": "2 Fe at 2.71 Å, 8 Pd (2 at 2.71, 4 at 2.77 and 2 at 2.92 Å) and 2 Te at 2.92 Å", "Te": "12 Pd (4 at 2.77 and 8 at 2.92 Å) [TePd₁₂ cuboctahedron]"}, "shortest_distances_of_other_pairs_Å": {"Fe–Fe": 3.78}, "lowest_mixture_of_other_formulas": [{"formula": "Fe2Pd7", "space_group": "Fmmm", "share_of_atoms": 0.75, "formation_energy_eV_per_atom": -0.157, "structure_is_by_analogy": true}, {"formula": "Pd3Te2", "space_group": "R32", "share_of_atoms": 0.179, "formation_energy_eV_per_atom": -0.398, "structure_is_from": "OQMD"}, {"formula": "Pd5Te", "space_group": "C2/m", "share_of_atoms": 0.071, "formation_energy_eV_per_atom": -0.208, "structure_is_by_analogy": true}], "energy_above_that_mixture_meV_per_atom": 47}, "notes_on_the_results": {"notes": ["Through its 4 Te, Pd1 shares edges with 12 Pd, and corners with 20 Pd (Pd–Te–Pd 118 to 180°). Through its 2 Te, Pd4 shares edges with 3 Pd, and corners with 16 Pd (Pd–Te–Pd 57 to 180°). That count leaves out Fe.", "The formation energy is relative to ferromagnetic bcc Fe, fcc Pd (ferromagnetic in r²SCAN, unlike the real metal; the moments lower that metal by about 10 meV per Pd atom) and trigonal Te.", "The magnetic order is undecided, since the lowest states are too close to rank with confidence."]}, "run_times": {"relaxation_and_ground_state": ["The learned potential PET-OMat, first guess at the structure, which DFT may not use (12 atoms): 7 s on 4 vCPUs (AMD EPYC).", "r²SCAN single point, 5 runs (12 atoms): from 9 s (50 k-points, spin-polarised) to 24 s (256 k-points, spin-polarised, light settings) on 4 vCPUs (AMD EPYC), summing to 76 s.", "r²SCAN single point, 14 runs (spin-polarised): from 11 s (24 atoms, 128 k-points, light settings) to 76 s (48 atoms, 64 k-points, light settings) on 16 vCPUs (AMD EPYC), summing to 5.7 min.", "r²SCAN relaxation (12 atoms, 196 k-points, spin-polarised, 5 steps): 14 s on 16 vCPUs (AMD EPYC).", "r²SCAN single point with band energies (24 atoms, 324 k-points, bands at 77 k-points, spin-polarised): 63 s on 16 vCPUs (AMD EPYC).", "r²SCAN single point with density of states (24 atoms, 98 k-points, 784-point k-mesh for the density of states, spin-polarised): 41 s on 16 vCPUs (AMD EPYC).", "r²SCAN+SOC single point with density of states (24 atoms, 98 k-points, 784-point k-mesh for the density of states): 2.6 min on 16 vCPUs (AMD EPYC).", "Together these used 2.8 vCPU-hours."]}}